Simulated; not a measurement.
{"formula": "Ba2CoAgN", "space_group": "P4/mmm", "property": "magnetic moments under pressure", "method": {"name": "r²SCAN, from cells of slightly less and more volume with the shape and atoms relaxed, at 0 K", "program": "dft", "known_error": "In our tests of r²SCAN on three strongly magnetic metals, the net moment's fall with pressure was within 12% of the measured one in two of them, but three times too small in YFe₂, and in 29 crystals whose d ln m/d ln V was 1 or more, another meta-GGA found no magnetic order in half, and typically differed by a factor of two in the rest."}, "notes": ["The remaining notes are on the crystal's structure and ground state.", "r²SCAN can give a metal moments that are too large, or that the real one lacks, and can choose the wrong order."], "structure": {"cell": {"a": 5.815, "c": 3.578}, "sites": [["Ba", "2e", 0, 0.5, 0.5], ["Co", "1a", 0, 0, 0], ["Ag", "1c", 0.5, 0.5, 0], ["N", "1b", 0, 0, 0.5]], "relaxed_in": "r²SCAN", "starting_structure": "a calculated one from the Alexandria database"}, "values": {"log_moment_slope_with_log_volume": 1.11, "hydrostatic_bulk_modulus_GPa": 52.8}, "ground_state": {"method": "r²SCAN", "program": "dft", "energy_above_hull_meV_per_atom": 43, "magnetic_order": "antiferromagnetic"}, "notes_on_the_results": {"notes": ["With 2% less and more volume (steps of 0.02 in ln V), and the shape and atoms relaxed, in the same magnetic order, the pressure changes by +1.10 and −1.01 GPa, which is a bulk modulus of 52.8 GPa. Each 1% of volume changes a by 0.40% and c by 0.20%.", "The integral of the spin density's size, which is 0.39 μB per atom, changes by −2.24% when squeezed and by +2.22% when stretched, so d ln m/d ln V is 1.11."]}, "run_times": {"this_property": ["r²SCAN relaxation in a fixed cell, 5 runs (10 atoms, 360 k-points, spin-polarised, 1 step): 12 to 26 s each on 16 vCPUs (Intel Xeon), summing to 1.8 min."]}}